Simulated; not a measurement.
{"formula": "CuMgIn4S8", "space_group": "R3m", "property": "relaxed structure and formation energy", "method": {"name": "r²SCAN", "program": "dft", "known_error": "On compounds other than oxides and halides in our tests, it missed measured formation enthalpies by 0.06 eV per atom and volumes by 1.6% on average. Its competing phases and elements may have used any of our builds. Put on one zero, their energies agreed within 0.13 meV per atom in nine of ten, but about one magnetic run in fifty ended in another state."}, "notes": ["A learned potential took the relaxation's first steps, and DFT finished it. No distortion of lower symmetry was looked for, except any that an order of spins or orbitals brings, so the crystal may be unstable against one.", "The hull is built from a list of measured and predicted phases of these elements, in the same method. Most of those were relaxed by a learned potential and then loosely by DFT, which in a few left the potential's cell as it was.", "In our tests the cohesive energies of 22 transition metals missed by 0.4 eV per atom on average, and a compound carries its elements' errors in proportion.", "The states at the Fermi level are averaged over about 0.1 eV.", "A label such as In1 counts that element's sites, in the structure's order.", "Our list of phases has no other structure of this formula, so none was compared.", "r²SCAN can give a metal moments that are too large, or that the real one lacks, and can choose the wrong order."], "structure": {"cell": {"a": 7.565, "c": 18.306}, "sites": [["Cu", "3a", 0, 0, 0], ["Mg", "3a", 0, 0, 0.3751], ["In", "3a", 0, 0, 0.7606], ["In", "9b", 0.1616, 0.8384, 0.2148], ["S", "3a", 0, 0, 0.1294], ["S", "3a", 0, 0, 0.6238], ["S", "9b", 0.1526, 0.8474, 0.4644], ["S", "9b", 0.1702, 0.8298, 0.9628]], "relaxed_in": "r²SCAN", "before_relaxation": {"source": "a calculated one from the Alexandria database", "space_group": "R3m", "cell": {"a": 7.626, "c": 18.461}, "sites": [["Cu", "3a", 0, 0, 0], ["Mg", "3a", 0, 0, 0.3746], ["In", "3a", 0, 0, 0.7607], ["In", "9b", 0.1612, 0.8388, 0.2149], ["S", "3a", 0, 0, 0.1293], ["S", "3a", 0, 0, 0.6235], ["S", "9b", 0.152, 0.848, 0.4643], ["S", "9b", 0.1702, 0.8298, 0.9632]]}}, "values": {"formation_energy_eV_per_atom": -0.797, "energy_above_hull_meV_per_atom": 48, "cohesive_energy_eV_per_atom": 3.57, "band_gap_eV": 0.0, "states_at_fermi_level_per_eV_per_atom": 0.33, "unenhanced_sommerfeld_coefficient_mJ_per_K2_per_mol_of_atoms": 0.78, "density_g_per_cm3": 4.41, "volume_Å3_per_atom": 21.6, "magnetic_order": "ferromagnetic", "kind_of_order_is_decided_in_this_method": true, "net_moment_μB_per_formula_unit": 1.0, "dimensions_of_bonding": 3, "is_polar": true, "nearest_neighbours_Å": {"Cu–S": 2.33, "In–S": 2.46, "Mg–S": 2.58}, "neighbours": {"Cu": "4 S (3 at 2.33 and 1 at 2.37 Å) [CuS₄ tetrahedron]", "Mg": "6 S at 2.58 Å [MgS₆ octahedron, angles 84 to 92°]", "In1": "4 S (3 at 2.46 and 1 at 2.51 Å) [InS₄ tetrahedron, angles 106 to 113°]", "In2": "6 S (2 at 2.60, 3 at 2.63 and 1 at 2.64 Å) [InS₆ octahedron, angles 82 to 93°]", "S1": "1 Cu at 2.37 Å and 3 In at 2.63 Å", "S2": "4 In (1 at 2.51 and 3 at 2.64 Å)", "S3": "3 In (1 at 2.46 and 2 at 2.63 Å) and 1 Mg at 2.58 Å", "S4": "1 Cu at 2.33 Å, 1 Mg at 2.58 Å and 2 In at 2.60 Å"}, "shortest_distances_of_other_pairs_Å": {"Mg–In": 3.62, "In–In": 3.67}, "lowest_mixture_of_other_formulas": [{"formula": "MgIn2S4", "space_group": "Fd-3m", "share_of_atoms": 0.5, "formation_energy_eV_per_atom": -1.046, "structure_is_from": "the Materials Project"}, {"formula": "CuIn5S8", "space_group": "F-43m", "share_of_atoms": 0.333, "formation_energy_eV_per_atom": -0.738, "structure_is_from": "the Materials Project"}, {"formula": "Cu2InS3", "space_group": "Fdd2", "share_of_atoms": 0.143, "formation_energy_eV_per_atom": -0.535, "structure_is_from": "Alexandria"}, {"formula": "S", "share_of_atoms": 0.024}], "energy_above_that_mixture_meV_per_atom": 48}, "notes_on_the_results": {"notes": ["Through its 4 S, Cu shares corners with 3 Mg and 9 In. Through its 6 S, Mg shares edges with 6 In, and corners with 3 Cu and 3 In. Through its 4 S, In1 shares corners with 3 Mg and 9 In (In–S–In 119 to 122°). Through its 6 S, In2 shares edges with 2 Mg and 4 In, and corners with 3 Cu and 3 In (In–S–In 119 to 122°).", "The formation energy is relative to fcc Cu, hcp Mg, tetragonal In and orthorhombic S₈.", "Its Fermi level lies about 0.2 eV below a gap of about 1.0 eV, with 1 hole between them for every 14 atoms."]}, "run_times": {"relaxation_and_ground_state": ["The learned potential PET-MAD, first guess at the structure, which DFT may not use (14 atoms): 11 s on 4 vCPUs (Intel Xeon).", "r²SCAN single point, 7 runs (14 atoms): from 16 s (3×3×3 k-mesh, spin-polarised) to 38 s (5×5×5 k-mesh, spin-polarised, light settings) on 4 vCPUs (AMD EPYC), summing to 2.9 min.", "r²SCAN single point, 8 runs (spin-polarised): from 17 s (14 atoms, 256 k-points, light settings) to 2.2 min (28 atoms, 200 k-points) on 16 vCPUs (AMD EPYC), summing to 6.1 min.", "r²SCAN relaxation, 2 runs (spin-polarised): 26 s (14 atoms, 5×5×5 k-mesh, 6 steps) and 53 s (28 atoms, 64 k-points, 5 steps) on 16 vCPUs (AMD EPYC).", "r²SCAN single point with band energies, 2 runs (14 atoms, 400 k-points, spin-polarised): 36 s (bands at 22 k-points) and 48 s (bands at 101 k-points) on 16 vCPUs (AMD EPYC).", "Together these used 2.5 vCPU-hours."]}}